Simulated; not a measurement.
{"formula": "Ti3IrCu2", "space_group": "Cmmm", "property": "Bader charges", "method": {"name": "r²SCAN, with Bader's analysis of the density", "program": "our DFT code", "known_error": "In our tests on over 100 crystals, our DFT code's and VASP's mean charges of an element differed by 0.01 e in the median, and by about 0.3 e at most, in perchlorates, where our DFT code's match a calculation with all the electrons."}, "notes": ["Sites are numbered by element in the order of the structure's list, and are given only where an element's atoms differ by 0.05 e or more.", "A Bader charge is not an oxidation state: in a salt it's usually smaller, and in an alloy it also counts how the atoms share the space.", "Our own script averages the atoms' charges, and gives any maximum of the density on a bond between two like atoms of a non-metal or metalloid to those atoms.", "Electrons between the atoms, as in an electride, count as an atom's unless the density has a maximum there.", "The values leave out spin–orbit coupling.", "The remaining notes are on the crystal's structure and ground state.", "r²SCAN can give a metal moments that are too large, or that the real one lacks, and can choose the wrong order."], "values": {"mean_charges_e": {"Ti": 1.36, "Ir": -1.94, "Cu": -1.07}, "charges_of_unlike_sites_e": {"Ti1": 1.46, "Ti2": 1.31}, "mean_basin_volumes_Å3": {"Ti": 10.2, "Ir": 22.9, "Cu": 16.6}}, "structure": {"cell": {"a": 4.357, "b": 13.21, "c": 3.012}, "sites": [["Ti", "2a", 0, 0, 0], ["Ti", "4i", 0, 0.3267, 0], ["Ir", "2c", 0.5, 0, 0.5], ["Cu", "4j", 0, 0.158, 0.5]], "relaxed_in": "r²SCAN", "starting_structure": "a calculated one from the Alexandria database"}, "ground_state": {"method": "r²SCAN", "program": "our DFT code", "energy_above_hull_meV_per_atom": 53, "magnetic_order": "antiferromagnetic"}, "run_times": {"this_property": ["Our DFT code, r²SCAN single point with Bader charges (12 atoms, 540 k-points, spin-polarised): 30 s on 16 vCPUs (AMD EPYC)."]}}